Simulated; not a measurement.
{"formula": "NbMo5", "space_group": "Cmmm", "property": "Bader charges", "method": {"name": "r²SCAN, with Bader's analysis of the density", "program": "our DFT code", "known_error": "In our tests on over 100 crystals, our DFT code's and VASP's mean charges of an element differed by 0.01 e in the median, and by about 0.3 e at most, in perchlorates, where our DFT code's match a calculation with all the electrons."}, "notes": ["A Bader charge is not an oxidation state: in a salt it's usually smaller, and in an alloy it also counts how the atoms share the space.", "Our own script averages the atoms' charges, and gives any maximum of the density on a bond between two like atoms of a non-metal or metalloid to those atoms.", "Electrons between the atoms, as in an electride, count as an atom's unless the density has a maximum there."], "values": {"mean_charges_e": {"Nb": 0.68, "Mo": -0.14}, "mean_basin_volumes_Å3": {"Nb": 14.3, "Mo": 16.3}}, "structure": {"cell": {"a": 4.487, "b": 9.526, "c": 4.487}, "sites": [["Nb", "2a", 0, 0, 0], ["Mo", "2c", 0.5, 0, 0.5], ["Mo", "4i", 0, 0.3313, 0], ["Mo", "4j", 0, 0.1682, 0.5]], "relaxed_in": "r²SCAN", "starting_structure": "a calculated one from the Alexandria database"}, "ground_state": {"method": "r²SCAN", "program": "our DFT code", "energy_above_hull_meV_per_atom": 0, "magnetic_order": "none"}, "run_times": {"this_property": ["Our DFT code, r²SCAN single point with Bader charges (6 atoms, 972 k-points): 31 s on 4 vCPUs (AMD EPYC)."]}}